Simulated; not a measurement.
{"material": "amorphous HfO₂ on Ge", "family": "amorphous insulators on silicon, germanium and other cubic channels", "design": {"channel": "Ge", "host": "Hf", "guest": null, "share": 0.1, "nitrogen": 0}, "what": "one periodic stack of amorphous HfO₂ and Ge(001), with two interfaces", "formula": "Hf41Ge88O98", "method": "A stack is periodic, with two abrupt interfaces on Ge(001), and has no native oxide, interlayer, hydrogen or fixed charge. The insulator has just enough extra anions to take the electrons of the faces' cut bonds. The insulator was melted and quenched between the faces by the learned potential PET-MAD, with every mass set to 25 u, under restraints that keep the channel whole, its back bonds free of anions, the anions apart and the film unpolarised. Then r²SCAN relaxed it for up to about eight steps at one k-point, with the channel's inner planes held, and lined up the two sides by the potentials at their atoms. The insulator's edges are medians over 6 cells of the glass alone, which PET-MAD quenched and r²SCAN relaxed. They are from PBE0 with 1/ε∞ of exact exchange, in one snapshot of PET-MAD's zero-point and 300 K vibrations. The channel's edges are HSE06's at r²SCAN's lattice, with the valence edge raised as spin–orbit coupling raises r²SCAN's. The code is our DFT code, but for the channel's lattice and spin–orbit shift and the glass's ε∞, which are VASP's.", "check_against_measurements": {"summary": "This method failed its check, against internal photoemission from one group on 12 channels and photoemission from seven groups on silicon. Between channels, a change in the insulator's conduction edge over the channel's valence edge was 0.68 eV off (root mean square), where 0.5 was allowed and predicting no change gives 0.70. A change of insulator was 0.69 eV off for electrons, against 0.64, and 0.87 for holes, against 0.92. Without silica, both were about twice as far off as predicting no change. Against internal photoemission, the conduction edges of insulators other than silica lay 0.5 eV too low on silicon, on average, and 0.5 eV too high on germanium. Barriers for holes were 0.7 eV too high on average, and Al₂O₃'s and HfO₂'s on silicon 0.9 to 2.3 eV too high. Nine of the alloy channels weren't compared, SiGe among them. The channel's gap, which the barrier for electrons subtracts, is unchecked, as are the density, the permittivity and the bonds.", "properties": {}}, "caveats": ["The potential feels no long-range field, and it sets where the ions near the interface end up, and so the interface's dipole. Melting eight pairs again in r²SCAN moved their mean barriers by up to 0.7 eV, and the standard errors leave that out.", "A stack has a gap if r²SCAN gives it over 0.3 eV at its one k-point. The others are averaged in, and the mean is unsound if they are the majority.", "By our own rule, a cell is partly crystallised if its cations' strongest Bragg peak is over half a perfect crystal's. Glassy ones have 0.15 to 0.4 of it, and some lie between.", "The hybrid's gaps of these glasses can miss those of real films by about 2 eV either way. Silica's is 9.9 eV against a measured 8.9 (Afanas'ev and Stesmans, 2000)."], "against_photoemission": "In this design's mean, the insulator's conduction edge over the channel's valence edge is 0.64 eV above one group's measured value, and the barrier for holes is within 0.1 eV of what follows from that group's gap of the insulator.", "this_stack": {"electron_barrier_ev": 2.413, "hole_barrier_ev": 3.202, "r2scan_gap_at_one_k_point_ev": 0.744}, "mean_of_all_stacks": {"electron_barrier_ev": 2.696, "hole_barrier_ev": 2.919, "percent_with_a_gap": 90.0}, "partly_crystallised": false, "strongest_bragg_peak_of_the_cations": 0.259, "mean_atom_of_the_channel_faces": {"bonds_to_insulator_anions": 2.125, "bonds_to_insulator_cations": 0.0, "bonds_along_the_face": 0.0, "share_with_under_four_bonds": 0.0}, "largest_force_left_ev_angstrom": 0.08, "quench_ps": 13.8, "structure_from_learned_potential": {"lattice_angstrom": [[11.361, 0.0, 0.0], [0.0, 11.361, 0.0], [0.0, 0.0, 31.008]], "sites_fractional": [["Ge", 0.051, 0.0389, 0.4572], ["Ge", 0.2454, 0.2477, 0.4426], ["Ge", 0.0235, 0.5262, 0.4684], ["Ge", 0.2475, 0.75, 0.4605], ["Ge", 0.5114, 0.0129, 0.4562], ["Ge", 0.7229, 0.2179, 0.4661], ["Ge", 0.4535, 0.4436, 0.456], ["Ge", 0.7527, 0.7719, 0.4685], ["Ge", 0.1126, 0.3874, 0.4116], ["Ge", 0.3818, 0.1207, 0.4065], ["Ge", 0.1334, 0.8825, 0.4118], ["Ge", 0.3801, 0.6214, 0.4156], ["Ge", 0.624, 0.364, 0.4157], ["Ge", 0.8781, 0.1263, 0.4181], ["Ge", 0.6348, 0.8796, 0.4138], ["Ge", 0.8743, 0.6335, 0.4219], ["Ge", 0.9934, 0.2522, 0.3681], ["Ge", 0.2538, 0.9987, 0.3641], ["Ge", 0.9991, 0.7501, 0.37], ["Ge", 0.2493, 0.5057, 0.3673], ["Ge", 0.5049, 0.2507, 0.3648], ["Ge", 0.7563, 0.004, 0.3681], ["Ge", 0.5049, 0.7507, 0.3694], ["Ge", 0.7519, 0.5023, 0.3721], ["Ge", 0.125, 0.125, 0.3206], ["Ge", 0.375, 0.375, 0.3206], ["Ge", 0.125, 0.625, 0.3206], ["Ge", 0.375, 0.875, 0.3206], ["Ge", 0.625, 0.125, 0.3206], ["Ge", 0.875, 0.375, 0.3206], ["Ge", 0.625, 0.625, 0.3206], ["Ge", 0.875, 0.875, 0.3206], ["Ge", 0.0, 0.0, 0.2748], ["Ge", 0.25, 0.25, 0.2748], ["Ge", 0.0, 0.5, 0.2748], ["Ge", 0.25, 0.75, 0.2748], ["Ge", 0.5, 0.0, 0.2748], ["Ge", 0.75, 0.25, 0.2748], ["Ge", 0.5, 0.5, 0.2748], ["Ge", 0.75, 0.75, 0.2748], ["Ge", 0.125, 0.375, 0.229], ["Ge", 0.375, 0.125, 0.229], ["Ge", 0.125, 0.875, 0.229], ["Ge", 0.375, 0.625, 0.229], ["Ge", 0.625, 0.375, 0.229], ["Ge", 0.875, 0.125, 0.229], ["Ge", 0.625, 0.875, 0.229], ["Ge", 0.875, 0.625, 0.229], ["Ge", 0.0, 0.25, 0.1832], ["Ge", 0.25, 0.0, 0.1832], ["Ge", 0.0, 0.75, 0.1832], ["Ge", 0.25, 0.5, 0.1832], ["Ge", 0.5, 0.25, 0.1832], ["Ge", 0.75, 0.0, 0.1832], ["Ge", 0.5, 0.75, 0.1832], ["Ge", 0.75, 0.5, 0.1832], ["Ge", 0.125, 0.125, 0.1374], ["Ge", 0.375, 0.375, 0.1374], ["Ge", 0.125, 0.625, 0.1374], ["Ge", 0.375, 0.875, 0.1374], ["Ge", 0.625, 0.125, 0.1374], ["Ge", 0.875, 0.375, 0.1374], ["Ge", 0.625, 0.625, 0.1374], ["Ge", 0.875, 0.875, 0.1374], ["Ge", 0.9999, 0.9993, 0.0892], ["Ge", 0.2455, 0.2528, 0.0905], ["Ge", 0.9938, 0.5112, 0.089], ["Ge", 0.2477, 0.752, 0.0895], ["Ge", 0.4976, 0.0011, 0.089], ["Ge", 0.7424, 0.2556, 0.0923], ["Ge", 0.5012, 0.502, 0.089], ["Ge", 0.7502, 0.752, 0.0875], ["Ge", 0.1245, 0.3868, 0.047], ["Ge", 0.3649, 0.1254, 0.0437], ["Ge", 0.1264, 0.8771, 0.0403], ["Ge", 0.3802, 0.6349, 0.0434], ["Ge", 0.6197, 0.371, 0.0419], ["Ge", 0.8684, 0.1321, 0.0497], ["Ge", 0.6261, 0.8799, 0.0414], ["Ge", 0.8756, 0.6357, 0.0364], ["Ge", 0.9848, 0.2673, 0.0074], ["Ge", 0.2648, 0.9866, 0.9927], ["Ge", 0.0316, 0.7414, 0.9864], ["Ge", 0.2651, 0.4946, 0.0003], ["Ge", 0.4821, 0.2485, 0.9961], ["Ge", 0.7314, 0.0353, 0.0001], ["Ge", 0.4839, 0.7764, 0.9939], ["Ge", 0.7294, 0.5129, 0.9954], ["O", 0.2243, 0.2687, 0.8992], ["Hf", 0.1525, 0.6324, 0.5477], ["O", 0.1439, 0.6339, 0.4755], ["Hf", 0.0522, 0.9217, 0.7229], ["O", 0.4279, 0.939, 0.4954], ["Hf", 0.3579, 0.3699, 0.9145], ["O", 0.7351, 0.5188, 0.5578], ["Hf", 0.4051, 0.8589, 0.552], ["O", 0.7602, 0.4953, 0.7524], ["O", 0.2674, 0.1202, 0.7927], ["O", 0.2595, 0.494, 0.8673], ["Hf", 0.8281, 0.1199, 0.733], ["Hf", 0.3346, 0.0588, 0.6493], ["O", 0.7783, 0.2589, 0.5171], ["Hf", 0.8635, 0.3748, 0.7839], ["Hf", 0.628, 0.1279, 0.9188], ["Hf", 0.1019, 0.1609, 0.9161], ["O", 0.8185, 0.7089, 0.6963], ["O", 0.5824, 0.1712, 0.8504], ["Hf", 0.8797, 0.6412, 0.7533], ["O", 0.5013, 0.3451, 0.6896], ["O", 0.4547, 0.6984, 0.6668], ["Hf", 0.1967, 0.4991, 0.7215], ["O", 0.2389, 0.7088, 0.605], ["Hf", 0.8048, 0.2278, 0.579], ["Hf", 0.6311, 0.6887, 0.816], ["O", 0.6054, 0.1301, 0.9869], ["Hf", 0.3748, 0.5867, 0.6138], ["Hf", 0.961, 0.4007, 0.6737], ["O", 0.8841, 0.2964, 0.7186], ["O", 0.1301, 0.3721, 0.6763], ["O", 0.7743, 0.3975, 0.8402], ["Hf", 0.0335, 0.1159, 0.631], ["O", 0.1985, 0.5279, 0.7871], ["O", 0.8869, 0.5337, 0.6363], ["O", 0.8229, 0.842, 0.5121], ["O", 0.3381, 0.7196, 0.7951], ["O", 0.9448, 0.2722, 0.6228], ["O", 0.014, 0.5268, 0.717], ["O", 0.0187, 0.4776, 0.8953], ["Hf", 0.3928, 0.2306, 0.7739], ["O", 0.2819, 0.7539, 0.9016], ["Hf", 0.6334, 0.014, 0.825], ["O", 0.4287, 0.8877, 0.7348], ["O", 0.4103, 0.2194, 0.6253], ["O", 0.5643, 0.8994, 0.5729], ["O", 0.7, 0.6659, 0.8741], ["O", 0.9667, 0.033, 0.7676], ["Hf", 0.9362, 0.9142, 0.5547], ["Hf", 0.3906, 0.7139, 0.7296], ["O", 0.5721, 0.9733, 0.8901], ["O", 0.3122, 0.4877, 0.6638], ["O", 0.5657, 0.5163, 0.8075], ["O", 0.3637, 0.3643, 0.9831], ["Hf", 0.4553, 0.8327, 0.8827], ["O", 0.5752, 0.309, 0.7734], ["O", 0.199, 0.1794, 0.6415], ["O", 0.4727, 0.2291, 0.9363], ["Hf", 0.704, 0.5043, 0.6201], ["O", 0.0743, 0.169, 0.9782], ["O", 0.6119, 0.1137, 0.4812], ["O", 0.1223, 0.6148, 0.9777], ["O", 0.9515, 0.0578, 0.6843], ["O", 0.5176, 0.4415, 0.8922], ["O", 0.8165, 0.2013, 0.7904], ["O", 0.0174, 0.752, 0.5814], ["O", 0.2848, 0.3322, 0.7358], ["Hf", 0.6016, 0.3454, 0.8421], ["O", 0.8277, 0.8813, 0.6091], ["O", 0.2567, 0.7725, 0.5186], ["O", 0.7073, 0.2796, 0.9048], ["O", 0.5159, 0.0341, 0.6516], ["Hf", 0.314, 0.3115, 0.6717], ["O", 0.5728, 0.6776, 0.7456], ["O", 0.4857, 0.0637, 0.7826], ["O", 0.7063, 0.6925, 0.6231], ["Hf", 0.5769, 0.223, 0.6505], ["O", 0.6014, 0.5994, 0.9833], ["O", 0.2886, 0.5209, 0.943], ["O", 0.6371, 0.6899, 0.4905], ["O", 0.9084, 0.0893, 0.576], ["O", 0.065, 0.0358, 0.8706], ["Hf", 0.8857, 0.7213, 0.6355], ["O", 0.2029, 0.8902, 0.7507], ["Hf", 0.32, 0.9593, 0.7938], ["Hf", 0.5953, 0.5952, 0.9157], ["Hf", 0.5859, 0.5886, 0.5388], ["Hf", 0.6343, 0.7091, 0.6848], ["O", 0.9022, 0.3458, 0.969], ["Hf", 0.661, 0.9496, 0.619], ["Hf", 0.1725, 0.8922, 0.8889], ["O", 0.5083, 0.4675, 0.5071], ["O", 0.2211, 0.673, 0.7182], ["Hf", 0.8584, 0.3747, 0.9076], ["O", 0.7801, 0.7331, 0.7905], ["O", 0.0303, 0.9656, 0.5053], ["O", 0.3415, 0.3422, 0.4722], ["O", 0.5183, 0.7521, 0.9376], ["O", 0.5508, 0.8489, 0.8231], ["O", 0.4525, 0.6937, 0.5628], ["O", 0.3384, 0.9506, 0.861], ["Hf", 0.5529, 0.0119, 0.7209], ["O", 0.7518, 0.5032, 0.9368], ["O", 0.0177, 0.3105, 0.8119], ["Hf", 0.1621, 0.6199, 0.9107], ["O", 0.0197, 0.8092, 0.6679], ["O", 0.3934, 0.1365, 0.7078], ["O", 0.7082, 0.327, 0.6246], ["O", 0.6423, 0.5287, 0.682], ["O", 0.185, 0.9681, 0.6731], ["O", 0.3815, 0.8917, 0.9759], ["O", 0.9511, 0.2247, 0.8879], ["Hf", 0.0866, 0.4628, 0.8356], ["Hf", 0.5742, 0.4639, 0.7387], ["O", 0.3175, 0.9356, 0.6018], ["O", 0.6799, 0.1194, 0.6013], ["O", 0.7679, 0.0361, 0.9452], ["O", 0.023, 0.5192, 0.5253], ["O", 0.6484, 0.8871, 0.682], ["O", 0.9544, 0.5295, 0.7993], ["O", 0.4721, 0.6572, 0.8616], ["O", 0.0798, 0.9757, 0.5937], ["O", 0.0083, 0.7694, 0.7556], ["O", 0.6755, 0.1451, 0.6967], ["O", 0.7984, 0.0288, 0.8469], ["O", 0.5312, 0.5107, 0.6004], ["O", 0.4015, 0.3506, 0.8245], ["O", 0.1049, 0.656, 0.8481], ["Hf", 0.1525, 0.8462, 0.626], ["Hf", 0.9383, 0.1146, 0.8313], ["O", 0.4017, 0.5301, 0.7486], ["Hf", 0.1553, 0.7253, 0.7906], ["O", 0.1632, 0.872, 0.8254], ["O", 0.266, 0.5192, 0.5672], ["O", 0.0608, 0.7825, 0.9288], ["Hf", 0.3798, 0.5386, 0.819], ["O", 0.7002, 0.0052, 0.7604], ["O", 0.1534, 0.1509, 0.4736], ["O", 0.2064, 0.0133, 0.9386]]}, "structure_after_r2scan": {"lattice_angstrom": [[11.361, 0.0, 0.0], [0.0, 11.361, 0.0], [0.0, 0.0, 31.008]], "sites_fractional": [["Ge", 0.0505, 0.0389, 0.4583], ["Ge", 0.2435, 0.2485, 0.4443], ["Ge", 0.0219, 0.5239, 0.4667], ["Ge", 0.2439, 0.7471, 0.4598], ["Ge", 0.5095, 0.0141, 0.4557], ["Ge", 0.7203, 0.2177, 0.4658], ["Ge", 0.4525, 0.4418, 0.4562], ["Ge", 0.7484, 0.7709, 0.4676], ["Ge", 0.1133, 0.3863, 0.4112], ["Ge", 0.3783, 0.122, 0.4074], ["Ge", 0.1328, 0.8838, 0.4125], ["Ge", 0.3795, 0.621, 0.4168], ["Ge", 0.6209, 0.363, 0.4155], ["Ge", 0.8778, 0.1268, 0.4191], ["Ge", 0.6328, 0.881, 0.4137], ["Ge", 0.8713, 0.6327, 0.4222], ["Ge", 0.9933, 0.2516, 0.3677], ["Ge", 0.2533, 0.9984, 0.3638], ["Ge", 0.9988, 0.7497, 0.3698], ["Ge", 0.2495, 0.5061, 0.3672], ["Ge", 0.5034, 0.2488, 0.3645], ["Ge", 0.7562, 0.0044, 0.3677], ["Ge", 0.5041, 0.7497, 0.3691], ["Ge", 0.7501, 0.5008, 0.3712], ["Ge", 0.125, 0.125, 0.3206], ["Ge", 0.375, 0.375, 0.3206], ["Ge", 0.125, 0.625, 0.3206], ["Ge", 0.375, 0.875, 0.3206], ["Ge", 0.625, 0.125, 0.3206], ["Ge", 0.875, 0.375, 0.3206], ["Ge", 0.625, 0.625, 0.3206], ["Ge", 0.875, 0.875, 0.3206], ["Ge", 0.0, 0.0, 0.2748], ["Ge", 0.25, 0.25, 0.2748], ["Ge", 0.0, 0.5, 0.2748], ["Ge", 0.25, 0.75, 0.2748], ["Ge", 0.5, 0.0, 0.2748], ["Ge", 0.75, 0.25, 0.2748], ["Ge", 0.5, 0.5, 0.2748], ["Ge", 0.75, 0.75, 0.2748], ["Ge", 0.125, 0.375, 0.229], ["Ge", 0.375, 0.125, 0.229], ["Ge", 0.125, 0.875, 0.229], ["Ge", 0.375, 0.625, 0.229], ["Ge", 0.625, 0.375, 0.229], ["Ge", 0.875, 0.125, 0.229], ["Ge", 0.625, 0.875, 0.229], ["Ge", 0.875, 0.625, 0.229], ["Ge", 0.0, 0.25, 0.1832], ["Ge", 0.25, 0.0, 0.1832], ["Ge", 0.0, 0.75, 0.1832], ["Ge", 0.25, 0.5, 0.1832], ["Ge", 0.5, 0.25, 0.1832], ["Ge", 0.75, 0.0, 0.1832], ["Ge", 0.5, 0.75, 0.1832], ["Ge", 0.75, 0.5, 0.1832], ["Ge", 0.125, 0.125, 0.1374], ["Ge", 0.375, 0.375, 0.1374], ["Ge", 0.125, 0.625, 0.1374], ["Ge", 0.375, 0.875, 0.1374], ["Ge", 0.625, 0.125, 0.1374], ["Ge", 0.875, 0.375, 0.1374], ["Ge", 0.625, 0.625, 0.1374], ["Ge", 0.875, 0.875, 0.1374], ["Ge", 0.0008, 0.9975, 0.0901], ["Ge", 0.2477, 0.2493, 0.0915], ["Ge", 0.9972, 0.5074, 0.0895], ["Ge", 0.2498, 0.7492, 0.0901], ["Ge", 0.498, 0.9981, 0.0899], ["Ge", 0.7447, 0.2527, 0.0927], ["Ge", 0.5035, 0.5002, 0.0896], ["Ge", 0.753, 0.7479, 0.0886], ["Ge", 0.1273, 0.3811, 0.0476], ["Ge", 0.3652, 0.1205, 0.0445], ["Ge", 0.1273, 0.8732, 0.0414], ["Ge", 0.3809, 0.6299, 0.044], ["Ge", 0.621, 0.3671, 0.0426], ["Ge", 0.8697, 0.1281, 0.0497], ["Ge", 0.6254, 0.8722, 0.0437], ["Ge", 0.8764, 0.6287, 0.0367], ["Ge", 0.9886, 0.2624, 0.0085], ["Ge", 0.2685, 0.9769, 0.9946], ["Ge", 0.0369, 0.7312, 0.9896], ["Ge", 0.266, 0.4906, 0.0022], ["Ge", 0.4846, 0.2429, 0.9991], ["Ge", 0.7294, 0.0254, 0.0038], ["Ge", 0.4887, 0.7663, 0.9954], ["Ge", 0.728, 0.5088, 0.9968], ["O", 0.2289, 0.2584, 0.9024], ["Hf", 0.1508, 0.6264, 0.5467], ["O", 0.139, 0.6338, 0.4753], ["Hf", 0.0517, 0.9124, 0.7238], ["O", 0.428, 0.9416, 0.4963], ["Hf", 0.3601, 0.3618, 0.917], ["O", 0.7349, 0.5274, 0.5581], ["Hf", 0.4037, 0.8571, 0.5514], ["O", 0.7565, 0.4875, 0.7545], ["O", 0.2627, 0.1107, 0.7931], ["O", 0.2606, 0.4851, 0.8685], ["Hf", 0.8281, 0.1131, 0.7342], ["Hf", 0.3331, 0.0484, 0.6506], ["O", 0.7738, 0.2554, 0.518], ["Hf", 0.8612, 0.3668, 0.7858], ["Hf", 0.6281, 0.1178, 0.9227], ["Hf", 0.1047, 0.1504, 0.9173], ["O", 0.8171, 0.701, 0.6974], ["O", 0.5917, 0.1691, 0.8543], ["Hf", 0.8772, 0.6333, 0.7546], ["O", 0.4991, 0.3363, 0.6897], ["O", 0.4528, 0.6928, 0.6678], ["Hf", 0.1951, 0.4913, 0.7216], ["O", 0.2331, 0.6987, 0.6062], ["Hf", 0.8011, 0.2198, 0.5791], ["Hf", 0.6287, 0.6809, 0.8161], ["O", 0.6041, 0.1205, 0.991], ["Hf", 0.3721, 0.582, 0.6128], ["Hf", 0.9579, 0.3948, 0.6746], ["O", 0.8836, 0.2895, 0.7202], ["O", 0.127, 0.369, 0.6747], ["O", 0.7682, 0.3819, 0.843], ["Hf", 0.0284, 0.11, 0.6311], ["O", 0.1963, 0.5186, 0.7877], ["O", 0.884, 0.5274, 0.6374], ["O", 0.8199, 0.8395, 0.5117], ["O", 0.337, 0.7099, 0.796], ["O", 0.9389, 0.2649, 0.6241], ["O", 0.0107, 0.516, 0.7195], ["O", 0.0241, 0.4714, 0.897], ["Hf", 0.3855, 0.2199, 0.7729], ["O", 0.2813, 0.7452, 0.904], ["Hf", 0.6322, 0.0093, 0.8273], ["O", 0.4288, 0.8804, 0.7379], ["O", 0.4077, 0.2084, 0.6265], ["O", 0.5618, 0.8931, 0.5743], ["O", 0.6986, 0.6525, 0.8738], ["O", 0.9657, 0.0243, 0.7687], ["Hf", 0.9344, 0.9076, 0.5544], ["Hf", 0.3885, 0.7069, 0.7298], ["O", 0.5682, 0.9669, 0.8911], ["O", 0.3112, 0.4805, 0.6627], ["O", 0.5603, 0.5091, 0.8069], ["O", 0.366, 0.3593, 0.9855], ["Hf", 0.4544, 0.8244, 0.884], ["O", 0.5726, 0.3006, 0.7727], ["O", 0.1948, 0.1678, 0.644], ["O", 0.4757, 0.2227, 0.9398], ["Hf", 0.7005, 0.4991, 0.6192], ["O", 0.0734, 0.1611, 0.9788], ["O", 0.6096, 0.114, 0.4811], ["O", 0.1268, 0.6039, 0.9808], ["O", 0.9518, 0.0502, 0.6849], ["O", 0.5186, 0.4297, 0.8925], ["O", 0.8171, 0.1928, 0.7917], ["O", 0.015, 0.7457, 0.5815], ["O", 0.2803, 0.3234, 0.7344], ["Hf", 0.5934, 0.3393, 0.8382], ["O", 0.8267, 0.8755, 0.61], ["O", 0.2572, 0.767, 0.5182], ["O", 0.7259, 0.2575, 0.917], ["O", 0.5143, 0.0251, 0.6532], ["Hf", 0.3097, 0.3051, 0.6702], ["O", 0.5694, 0.6692, 0.7462], ["O", 0.484, 0.0587, 0.7858], ["O", 0.7033, 0.689, 0.6247], ["Hf", 0.5756, 0.2139, 0.6508], ["O", 0.5997, 0.5946, 0.9843], ["O", 0.2893, 0.512, 0.9445], ["O", 0.6285, 0.6952, 0.4903], ["O", 0.9054, 0.0824, 0.5759], ["O", 0.0635, 0.0245, 0.8727], ["Hf", 0.884, 0.7152, 0.636], ["O", 0.2012, 0.8806, 0.7526], ["Hf", 0.3191, 0.9501, 0.7954], ["Hf", 0.5946, 0.5854, 0.9158], ["Hf", 0.5836, 0.59, 0.5381], ["Hf", 0.6335, 0.7023, 0.6857], ["O", 0.9118, 0.3495, 0.9713], ["Hf", 0.659, 0.9403, 0.6204], ["Hf", 0.1703, 0.8808, 0.8906], ["O", 0.5146, 0.4637, 0.5067], ["O", 0.2186, 0.665, 0.7192], ["Hf", 0.8588, 0.3643, 0.9101], ["O", 0.7777, 0.7265, 0.7914], ["O", 0.0307, 0.9629, 0.5064], ["O", 0.3397, 0.3433, 0.474], ["O", 0.5202, 0.7447, 0.9384], ["O", 0.5517, 0.8413, 0.8249], ["O", 0.449, 0.6915, 0.5633], ["O", 0.3364, 0.9409, 0.8625], ["Hf", 0.5524, 0.0047, 0.7228], ["O", 0.7496, 0.4947, 0.9386], ["O", 0.0166, 0.3042, 0.8127], ["Hf", 0.1612, 0.6084, 0.9123], ["O", 0.0174, 0.8012, 0.6688], ["O", 0.3938, 0.1253, 0.71], ["O", 0.7013, 0.3216, 0.623], ["O", 0.6416, 0.5213, 0.6821], ["O", 0.1887, 0.9533, 0.6751], ["O", 0.3862, 0.8838, 0.9787], ["O", 0.957, 0.2179, 0.8889], ["Hf", 0.0852, 0.4555, 0.8365], ["Hf", 0.57, 0.4569, 0.7377], ["O", 0.3149, 0.928, 0.6022], ["O", 0.6804, 0.1097, 0.6033], ["O", 0.7598, 0.014, 0.9489], ["O", 0.0244, 0.5121, 0.5238], ["O", 0.6473, 0.88, 0.6842], ["O", 0.9501, 0.5229, 0.8019], ["O", 0.4708, 0.6481, 0.8625], ["O", 0.076, 0.9691, 0.5953], ["O", 0.0063, 0.7612, 0.7569], ["O", 0.6747, 0.1386, 0.6977], ["O", 0.7984, 0.0211, 0.8489], ["O", 0.5297, 0.5079, 0.5998], ["O", 0.398, 0.342, 0.8228], ["O", 0.1072, 0.6491, 0.8497], ["Hf", 0.1502, 0.8389, 0.6265], ["Hf", 0.9384, 0.1052, 0.8329], ["O", 0.3978, 0.5224, 0.7477], ["Hf", 0.1538, 0.7182, 0.7917], ["O", 0.1638, 0.8633, 0.827], ["O", 0.2669, 0.5146, 0.5656], ["O", 0.0606, 0.7705, 0.9322], ["Hf", 0.3753, 0.5313, 0.8193], ["O", 0.6981, 0.0008, 0.7624], ["O", 0.1514, 0.1516, 0.4754], ["O", 0.208, 0.0016, 0.9405]]}, "definitions": "The barrier for holes is the channel's valence edge less the insulator's, and that for electrons is the insulator's conduction edge less the channel's. By our own rule, the glass's valence edge passes over one filled level for every 20 anions, which in oxides usually puts it 0.2 to 0.7 eV under the highest, and with nitrogen can put it further. Its conduction edge passes over up to as many empty levels that are spread over fewer than ten atoms.", "run_times": ["r²SCAN and HSE06 on the channel's crystal in our DFT code (8 atoms): 44 s on 16 vCPUs (Intel Xeon).", "melt, quench and vibrations of the glass with PET-MAD, 6 runs (99 atoms): 858 to 1,550 s each on 4 vCPUs (AMD EPYC, Intel Xeon).", "r²SCAN relaxation of the glass in our DFT code, 6 runs (99 atoms): 121 to 575 s each on 16 vCPUs (AMD EPYC, Intel Xeon).", "levels of the glass in our DFT code, once with HSE06 and twice with dielectric-dependent PBE0, 6 runs (99 atoms): 457 to 883 s each on 16 vCPUs (AMD EPYC, Intel Xeon).", "melt and quench of the insulator on the channel with PET-MAD, 10 runs (227 atoms): 602 to 954 s each on 16 vCPUs (AMD EPYC, Intel Xeon).", "r²SCAN relaxation of the stack in our DFT code, 10 runs (227 atoms): 292 to 661 s each on 16 vCPUs (AMD EPYC, Intel Xeon)."]}